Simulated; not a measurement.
{"formula": "CaAg2F5", "space_group": "Pbcn", "property": "orbital make-up of the electronic states", "method": {"name": "r²SCAN, with Löwdin's projections of the states", "program": "our DFT code", "known_error": "In our tests on 61 crystals, our DFT code and VASP agreed within 0.05 eV on a centre and 1 point on a share nine times in ten, but another choice of orbitals often changes a share by 10 to 60% of itself, and typically moves a centre by 0.1 eV, or by 0.3 for an early metal's d and 0.7 for a metal's p."}, "notes": ["Our DFT code projects the states on free atoms' orbitals, made orthogonal by Löwdin's method, and our own script averages over energy, so counts and shares are approximate.", "A shell's centre is the mean energy of the middle 80% of its filled states, over all its element's atoms, and its marks are the means around their 10% and 90% points. Its count includes its share of the bonds, so a formally empty shell has one too.", "What a shell has below the lowest energy that is counted, as in the 2s bands of N, O and F, is left out, so its count can be short.", "Energies are from the Fermi level, and states are counted down to −12 eV. A shell may have gaps between its marks, so its centre is a mean and needn't be a level. Weight in a distant band can pull a mark far out, and the centre too.", "Densities of states are of both spins, and are converged to about 5%, except beside narrow peaks and in dips. Those at the Fermi level are averaged over about 0.1 eV, so beside a steep edge they take in its tail.", "The rest of the states lies in shells that aren't named, such as most elements' outer s, or in no orbital, as between the atoms. Most metals' empty p shells aren't projected on, so their neighbours' counts and shares take in part of that weight.", "The empty d shell of Ca is projected on for the shares, and not for the counts.", "The d shell of Ca is wide enough to take in part of the neighbours' states, so its weight at the Fermi level can be too high.", "The remaining notes are on the crystal's structure and ground state.", "Without a U, r²SCAN can turn an insulating oxide or halide with moments into a metal.", "r²SCAN can give a metal moments that are too large, or that the real one lacks, and can choose the wrong order."], "values": {"filled_shells": {"Ag 4d": {"electrons_per_atom": 9.6, "centre_eV": -2.0, "lower_mark_eV": -4.3, "upper_mark_eV": -0.9}, "F 2p": {"electrons_per_atom": 5.7, "centre_eV": -3.47, "lower_mark_eV": -4.8, "upper_mark_eV": -1.6}}, "states_at_the_fermi_level_per_eV_per_atom": 0.13, "mean_states_per_eV_per_atom_in_ranges_from_the_fermi_level": {"−1.5 to 0 eV": 0.82, "−0.3 to 0 eV": 0.25, "0 to 0.3 eV": 0.24, "0 to 1.5 eV": 0.083}, "shares_at_the_fermi_level_percent": {"Ag 4d": 65, "F 2p": 31, "the rest": 3}, "states_at_the_fermi_level_per_eV_per_atom_of_its_element": {"Ag 4d": 0.34, "Ca 3d": 0.003, "F 2p": 0.065}}, "structure": {"cell": {"a": 8.19, "b": 11.057, "c": 5.487}, "sites": [["Ag", "8d", 0.1637, 0.1152, 0.0886], ["Ca", "4c", 0, 0.403, 0.25], ["F", "4c", 0, -0.0219, 0.25], ["F", "8d", 0.157, 0.4604, 0.9346], ["F", "8d", 0.1733, 0.263, 0.3848]], "relaxed_in": "r²SCAN", "starting_structure": "a calculated one from the Alexandria database"}, "ground_state": {"method": "r²SCAN", "program": "our DFT code", "energy_above_hull_meV_per_atom": 125, "magnetic_order": "ferromagnetic"}, "notes_on_the_results": {"notes": ["Within 1.5 eV of the Fermi level the density of states, per eV and atom and averaged over about 0.1 eV, is highest (1.80) at −1.35 eV. It stays above half of that from −2.12 to −0.93 eV, which reaches beyond those 1.5 eV. Within 1.5 eV of the Fermi level it is lowest (0.000) at the upper end of that range."]}, "run_times": {"this_property": ["Our DFT code, r²SCAN single point with density of states, 2 runs (32 atoms, 140 k-points, 576-point k-mesh for the density of states, spin-polarised): 3.0 to 5.5 min each on 16 vCPUs.", "Of these, the runs added for the analysis of the shells (methods run: r²SCAN) used 88 vCPU-minutes.", "Of these, the runs added for the analysis of the Fermi level (methods run: r²SCAN) used 48 vCPU-minutes.", "A calculation may also rest on runs that weren't added for it."]}}